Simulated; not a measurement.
{"formula": "Y4MgSe7", "space_group": "Cm", "property": "electronic permittivity and Born charges", "method": {"name": "HSE06 perturbation theory, with the ions held, on the structure from r²SCAN+rVV10", "program": "dft", "known_error": "In our tests of HSE06 on 19 crystals without moments, the electronic permittivity was typically 2% from the measured one, and at worst 35% too low."}, "notes": ["The indices and the reflectance, at normal incidence, hold well below the gap and above the vibrations, and the polarisability is by Clausius and Mossotti's relation. A single permittivity is a mean over directions, and the single index and the reflectance follow from the mean electronic permittivity. The principal indices are listed lowest first, and the birefringence is their spread.", "Tensors have x along a and y in the plane of a and b, and a Born tensor is that of the atom at its site's listed position, with a row for each direction of the field. An element's sites are numbered in the structure's order.", "The structure's stability wasn't tested in HSE06."], "caution": "Some of these results are doubtful; see the notes after them.", "values": {"electronic_permittivity": 6.97, "refractive_index": 2.64, "principal_refractive_indices": [2.597, 2.642, 2.683], "birefringence": 0.086, "reflectance_below_the_gap": 0.203, "electronic_polarisability_Å3_per_formula_unit": 47.5, "electronic_permittivity_tensor": [[6.88, 0, -0.12], [0, 7.2, 0], [-0.12, 0, 6.85]], "born_charges_e": [{"site": "Y1", "mean": 3.89, "tensor": [[4.33, 0, -0.76], [0, 4.02, 0], [-0.36, 0, 3.32]]}, {"site": "Y2", "mean": 3.82, "tensor": [[3.62, 0, 0.21], [0, 4.17, 0], [-0.04, 0, 3.66]]}, {"site": "Y3", "mean": 3.89, "tensor": [[3.65, 0, -0.05], [0, 4.4, 0], [0, 0, 3.61]]}, {"site": "Y4", "mean": 3.82, "tensor": [[3.34, 0, 0.05], [0, 4.41, 0], [-0.19, 0, 3.72]]}, {"site": "Mg", "mean": 2.59, "tensor": [[2.91, 0, 0.07], [0, 2.49, 0], [0.07, 0, 2.37]]}, {"site": "Se1", "mean": -2.44, "tensor": [[-2.54, 0, 0.23], [0, -2.26, 0], [0.3, 0, -2.52]]}, {"site": "Se2", "mean": -2.55, "tensor": [[-2.31, 0, 0.39], [0, -2.68, 0], [0.41, 0, -2.68]]}, {"site": "Se3", "mean": -2.55, "tensor": [[-2.61, 0, -0.4], [0, -3.0, 0], [-0.58, 0, -2.03]]}, {"site": "Se4", "mean": -2.68, "tensor": [[-2.64, 0, 0.29], [0, -3.21, 0], [0.43, 0, -2.18]]}, {"site": "Se5", "mean": -2.59, "tensor": [[-2.61, 0, -0.45], [0, -3.16, 0], [-0.66, 0, -2.02]]}, {"site": "Se6", "mean": -2.61, "tensor": [[-2.48, 0, 0.65], [0, -2.97, 0], [0.79, 0, -2.38]]}, {"site": "Se7", "mean": -2.58, "tensor": [[-2.65, 0, -0.22], [0, -2.21, 0], [-0.16, 0, -2.88]]}]}, "structure": {"cell": {"a": 13.087, "b": 3.947, "c": 11.987, "beta": 105.2}, "sites": [["Y", "2a", 0, 0, 0], ["Y", "2a", 0.1191, 0, 0.4373], ["Y", "2a", 0.3066, 0, 0.2003], ["Y", "2a", 0.693, 0, 0.7956], ["Mg", "2a", 0.8896, 0, 0.583], ["Se", "2a", 0.0361, 0, 0.7827], ["Se", "2a", 0.2728, 0, 0.6521], ["Se", "2a", 0.3386, 0, 0.9531], ["Se", "2a", 0.507, 0, 0.5177], ["Se", "2a", 0.6611, 0, 0.056], ["Se", "2a", 0.7492, 0, 0.3647], ["Se", "2a", 0.9657, 0, 0.2215]], "relaxed_in": "r²SCAN+rVV10", "starting_structure": "a calculated one from the Alexandria database"}, "ground_state": {"method": "r²SCAN+rVV10", "program": "dft", "energy_above_hull_meV_per_atom": 15, "magnetic_order": "none"}, "notes_on_the_results": {"notes": ["Where the gap without exact exchange is narrow or closed, as it is here, HSE06's electronic permittivity can be far off.", "The remaining notes are on the crystal's structure and ground state.", "At its size, the gap in r²SCAN+rVV10 is typically 20 to 40% too narrow, by our tests, and can be under half the real one."]}, "run_times": {"this_property": ["HSE06 single point (12 atoms, 36 k-points): 47 s on 16 vCPUs (Intel Xeon).", "HSE06 DFPT permittivity and Born charges with their ground state (12 atoms, 36 k-points, further k-points of its own for the field's response): 4.0 min on 32 vCPUs (Intel Xeon).", "Together these used 2.3 vCPU-hours."]}}